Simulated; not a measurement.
{"formula": "HfNi2Si2", "space_group": "I4/mmm", "property": "surface energy and work function", "of": {"face": "(1 0 1)", "termination": "half a plane of Hf, with Ni at 0.87 Å beneath it as cut"}, "method": {"name": "r²SCAN on a slab", "program": "dft", "known_error": "In our r²SCAN tests, work functions were 0.2 eV too low on average and up to 0.7 (37 faces of 16 crystals), and five elements' mean surface energies within 21% of measurement; compounds' are untested."}, "notes": ["The slab has no spin, so any moment that Ni would take up at the face is left out.", "The surface stress is rough: in our test on one face of a metal, it went from 0.8 to 1.9 N/m with the mesh and the thickness.", "The cut leaves half of one plane on each side, and a face that ends in a whole plane can have very different values.", "The slab is bare and stoichiometric. A learned potential (PET-OMat) chose its cut and starting positions, from which r²SCAN relaxed it. A reconstruction may have been missed, and no other thickness was tried.", "The values leave out spin–orbit coupling."], "structure": {"cell": {"a": 3.727, "c": 9.607}, "sites": [["Hf", "2a", 0, 0, 0], ["Ni", "4d", 0, 0.5, 0.25], ["Si", "4e", 0, 0, 0.3802]], "relaxed_in": "r²SCAN", "starting_structure": "a calculated one from the Materials Project", "slab": {"atoms": 50, "thickness_A": 17.4, "surface_cell": {"a": 3.73, "b": 10.3, "gamma": 90.0}}}, "values": {"surface_energy_J_per_m2": 2.33, "work_function_eV": 4.0, "tensile_surface_stress_averaged_over_directions_N_per_m": 0.8, "outer_atoms_move_out_from_slab_middle_A": {"Hf": -0.4}}, "ground_state": {"method": "r²SCAN", "program": "dft", "energy_above_hull_meV_per_atom": 0, "magnetic_order": "none"}, "notes_on_the_results": {"notes": ["The cut breaks 20.8 Hf–Ni (3.04 Å), 20.8 Hf–Si (2.88 Å), 10.4 Ni–Ni (2.64 Å), 10.4 Ni–Si (2.24 Å) and 5.2 Hf–Hf (3.73 Å) bonds per nm², for the two new faces together.", "Another cut of this face gives 2.37 J/m², as the mean of its two sides."]}, "run_times": {"this_property": ["The learned potential PET-OMat, first guess at the structure, which DFT may not use (5 atoms): 7 s on 4 vCPUs (Intel Xeon).", "The learned potential PET-OMat, screening and relaxations of candidate slabs, 3 runs (at most 112 atoms): from 28 s (1 face) to 98 s (13 faces) on 16 vCPUs, summing to 2.6 min.", "r²SCAN relaxation in a fixed cell, 5 runs (cell with vacuum, 5 steps): from 16 s (15 atoms, 100 k-points) to 96 s (50 atoms, 40 k-points) on 16 vCPUs (AMD EPYC), summing to 4.4 min.", "r²SCAN single point, 5 runs: from 33 s (10 atoms, 1,680 k-points) to 1.8 min (50 atoms, 90 k-points, cell with vacuum) on 16 vCPUs (AMD EPYC), summing to 5.8 min.", "r²SCAN single point, 5 runs: from 43 s (5 atoms, 3,150 k-points) to 93 s (10 atoms, 1,710 k-points) on 4 vCPUs, summing to 5.9 min.", "Together these used 3.8 vCPU-hours.", "These runs were for 5 cuts of its faces together."]}}